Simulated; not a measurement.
{"formula": "Ba3(BO3)As", "space_group": "P6_3/mmc", "property": "band gap", "method": {"name": "HSE06, without phonons or spin–orbit coupling, but for the values that name the coupling", "program": "dft", "known_error": "In our tests on 150 semiconductors to which it gave 1 to 4 eV, HSE06 missed the measured gap by 0.3 eV on average, and was up to about 1 eV too narrow in ionic ones."}, "structure": {"cell": {"a": 5.535, "c": 13.911}, "sites": [["Ba", "2b", 0, 0, 0.25], ["Ba", "4f", "1/3", "2/3", 0.6021], ["B", "2c", "1/3", "2/3", 0.25], ["As", "2a", 0, 0, 0], ["O", "6h", 0.4781, 0.9562, 0.25]], "relaxed_in": "r²SCAN", "starting_structure": "a measured one from the Crystallography Open Database"}, "values": {"band_gap_eV": 2.29, "gap_type": "indirect", "valence_top_at": "K", "conduction_bottom_at": "Γ", "least_direct_gap_eV": 2.48, "least_direct_gap_at": "M", "band_gap_with_spin_orbit_eV": 2.29}, "ground_state": {"method": "r²SCAN", "program": "dft", "energy_above_hull_meV_per_atom": 0, "band_gap_eV": 1.82, "magnetic_order": "none"}, "notes_on_the_results": {"notes": ["Spin–orbit coupling doesn't change the gap in r²SCAN on this structure, and so is taken not to change HSE06's."]}, "run_times": {"this_property": ["HSE06 single point with band energies (16 atoms, 32 k-points, bands at 1 k-point): 34 s on 16 vCPUs (AMD EPYC).", "r²SCAN+SOC single point with band energies (16 atoms, 32 k-points, with a search for the band edges): 1.7 min on 16 vCPUs (AMD EPYC).", "Together these used 36 vCPU-minutes.", "Of these, the runs added for a study of the band edges with spin–orbit coupling used 27 vCPU-minutes."]}}